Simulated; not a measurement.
{"formula": "TiPN3", "space_group": "C2/c", "property": "large polarons", "method": {"name": "r²SCAN, by Fröhlich's model and Feynman's solution of it, from the band masses, the Born charges and the vibrations at Γ", "program": "dft", "known_error": "In our tests on six simple semiconductors and halides, the electrons' coupling lay within 20% of the value that follows from measurements in five (listed by Devreese, arXiv:cond-mat/0004497) and was half of it in CuCl (whose measured phonon we took from memory), and holes, edges of d or f bands and compounds of Pb, Bi or Po weren't tested."}, "notes": ["Masses are in electron masses, at the polar phonons' energy from each band edge, and α is the Fröhlich coupling. The model leaves out short-range forces, which can trap a carrier whatever its α.", "Here k is in the reciprocal vectors of the cell that is given."], "caution": "Some of these results are doubtful; see the notes after them.", "structure": {"cell": {"a": 9.349, "b": 8.65, "c": 4.965, "beta": 101.72}, "sites": [["Ti", "4e", 0, 0.104, 0.25], ["Ti", "4e", 0, 0.7156, 0.25], ["P", "8f", 0.2004, 0.413, 0.2936], ["N", "8f", 0.12, 0.0953, 0.6386], ["N", "8f", 0.1197, 0.2656, 0.1309], ["N", "8f", 0.1455, 0.4355, 0.5913]], "relaxed_in": "r²SCAN", "starting_structure": "a calculated one from the Materials Project"}, "values": {"electron_frohlich_coupling": null, "electron_polaron_binding_meV": null, "electron_polaron_mass_m_e": null, "hole_frohlich_coupling": null, "hole_polaron_binding_meV": null, "hole_polaron_mass_m_e": null, "mean_longitudinal_polar_phonon_meV": null}, "ground_state": {"method": "r²SCAN", "program": "dft", "energy_above_hull_meV_per_atom": 76, "magnetic_order": "none"}, "notes_on_the_results": {"notes": ["A vibration at Γ is imaginary, at 66i cm⁻¹, so the crystal would distort. That vibration's kinetic energy is 74% Ti and 17% N.", "ε∞ is 9.57. What follows is for the undistorted crystal, and leaves out any vibration that stays imaginary with the long wave's own field. By the others, 1/ε∞ − 1/ε₀, as a mean over directions, is 0.117. The longitudinal polar modes that screen most lie between 4 and 132 meV. One mean stands for them only roughly. Of all this, only ε∞ counts as a value.", "Electrons, at the zone-boundary point k = (0.5, 0.5, −0.5): the conductivity mass is 0.93, and α uses ⟨√m⟩² = 1.2. Summed over the polar modes, α is 3.51, and with a mean phonon of 32 meV the length √(ħ/2mω) is 9.7 Å. The polaron is bound by 120 meV, and its mass is 2.8. With the band's anisotropy, the coupling is taken to add to the polaron's mass as α = 4.45 would in a round band. By direction and band, the masses run from about 0.51 to 11 or more, so one mass stands for them only roughly. None of these numbers for the electrons counts as a value, since the crystal would distort.", "Holes, at the zone-boundary point k = (1, 0, 0): the conductivity mass is 1.1, and α uses ⟨√m⟩² = 1.2, over 2 bands. Summed over the polar modes, α is 3.30, and with a mean phonon of 33 meV the length √(ħ/2mω) is 9.9 Å. The polaron is bound by 115 meV, and its mass is 2.4. The bands' mixing, which is left out, would make the polaron heavier. By direction and band, the masses run from about 0.41 to 4.0 or more, so one mass stands for them only roughly. None of these numbers for the holes counts as a value, since the crystal would distort.", "With so narrow a calculated gap, ε∞ and a light band's mass can be far off, and the polarons' values with them.", "The remaining notes are on the crystal's structure and ground state.", "Started from a learned potential's guess instead, DFT relaxes the crystal into another form, with space group C2/c and 10.47 Å³ per atom, which is 76 meV per atom lower.", "The crystal lies 76 meV per atom above another structure of this formula, one from our own calculations in space group C2/c too but with its atoms arranged differently.", "At its size, the gap in r²SCAN is typically 20 to 40% too narrow, by our tests, and can be under half the real one."]}, "run_times": {"this_property": ["r²SCAN DFPT Γ-point phonons, permittivity and Born charges with their ground state (20 atoms, 120 k-points, further k-points of its own for the field's response): 63 s on 16 vCPUs (Intel Xeon).", "r²SCAN single point with band energies, 2 runs (20 atoms, 120 k-points): 9 s (bands at 105 k-points) and 14 s (bands at 189 k-points) on 16 vCPUs (AMD EPYC).", "Together these used 23 vCPU-minutes."]}}